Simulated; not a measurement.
{"formula": "Zr2N", "space_group": "R-3m", "property": "optical response and colour of a metal", "method": {"name": "r²SCAN", "program": "dft", "known_error": "In our tests on 21 metals, its reflectance near 633 nm missed the measured one by 4 percentage points in the median, but by 19 to 28 in copper, TiN and AuAl₂, and in an earlier test by 38 in VN."}, "notes": ["The spectrum is that of independent particles, without local fields or spin–orbit coupling. The free electrons' damping isn't calculated, but taken as 0.1 eV. The transitions between bands are smeared by 0.1 eV, and their lifetimes, which would smooth peaks and dips, are left out.", "A reflectance is a flat surface's at normal incidence, and the colour is that of its mirror reflection in daylight. They and ε are means over polarisations. The film is free-standing and has that mean ε, and the sunlight is AM1.5G. The sphere is far smaller than the wavelength, and a value for a range is a mean over photon energy.", "These are the figures of the magnetic order that is given, and can change much with that order. The plasma energy and colour can be far off if the moments are false.", "The lowest plasmon is taken as the first energy at which ε₁ rises through zero with an ε₂ under 2, or under 5 if that zero is sharp. The strongest peak of energy loss can lie far higher. Over 8 eV ε₁ often grazes zero, so the plasmon can be many eV wide, and another zero could have counted. Its energy hasn't been tested against measurement."], "caution": "The crystal's structure or ground state is in some doubt; see the notes after the results.", "values": {"unscreened_plasma_energy_of_free_electrons_eV": 3.56, "least_unscreened_plasma_energy_over_polarisations_eV": 2.3, "polarisation_of_plasmon_and_onset": "across c", "lowest_plasmon_eV": 14.85, "interband_onset_eV": null, "reflectance_percent": {"450 nm": 42, "550 nm": 48, "633 nm": 52, "650 nm": 52}, "permittivity_at_633_nm": {"ε1": -0.07, "ε2": 18}, "interband_ε2": {"0.5 eV": 50, "0.75 eV": 41, "1 eV": 28, "1.25 eV": 21, "1.5 eV": 21, "2 eV": 17, "3 eV": 13, "5 eV": 5.2}, "plasmonic_quality_−ε1/ε2_at_633_nm": 0.0, "colour_CIELAB": {"L*": 75, "a*": 2, "b*": 6, "C*": 6}, "sunlight_absorbed_by_an_opaque_piece_percent": 47, "daylight_through_a_10_nm_film_percent": 30, "width_of_hyperbolic_range_eV": 0.0, "absorption_of_a_small_sphere_in_water_um2_per_um3": {"400 to 700 nm": 17, "700 to 1350 nm": 6.1}, "mean_interband_ε2_from_800_to_2500_nm": 31}, "structure": {"cell": {"a": 3.28, "c": 15.842}, "sites": [["Zr", "6c", 0, 0, 0.2549], ["N", "3a", 0, 0, 0]], "relaxed_in": "r²SCAN", "starting_structure": "a calculated one from the Alexandria database"}, "ground_state": {"method": "r²SCAN", "program": "dft", "energy_above_hull_meV_per_atom": 76, "magnetic_order": "antiferromagnetic"}, "notes_on_the_results": {"notes": ["The free electrons' plasma energy is 3.56 eV (4.0 across c and 2.3 along c). The plasmon is given for light polarised across c, where the crystal conducts best. That polarisation's ε₁ first rises through zero at 0.91 eV, but with an ε₂ of 23 that is too damped to count as a plasmon. The lowest zero that is sharp, or has little loss, is the plasmon at 14.85 eV.", "Up to 8 eV, the mean ε₂ of the transitions between bands has local peaks of 51 at 0.6 eV and 9.3 at 6.3 eV. For light polarised across c, the ε₂ of the transitions between bands is already over 1 at 0.3 eV, the lowest energy that is looked at, so no onset is given. A clear window, in which it stays under 1 just above the plasmon, is looked for only where the plasmon lies under 5 eV.", "Between 0.5 and 5 eV, a small sphere of it in water absorbs with its most prominent peak at 4.72 eV, where its cross-section for each volume is 59 μm² per μm³ and ε is 0.55 + 5.7i. The sphere's plasmon needs ε₁ near −3.5 and a small ε₂.", "From 0.92 eV to 1.68 eV, ε₁ is negative for one polarisation and positive for another, and that is the widest of several such stretches. But to count as hyperbolic it has to be larger in size than ε₂ in both, and no such range is 0.05 eV wide. Within that stretch it comes nearest at 1.01 eV, where ε is 3.2 + 24i across c and −16 + 38i along c.", "The remaining notes are on the crystal's structure and ground state.", "The crystal lies 76 meV per atom above another structure of this formula, one from the Materials Project in space group P4_2/mnm.", "Only some starts reach its moments, and DFT often gives such a metal moments that the real one lacks, so this one's may not be real."]}, "run_times": {"this_property": ["r²SCAN single point with independent-particle optics (6 atoms, 2,000 k-points, 80 bands, k·p interpolation between the k-points, spin-polarised): 47 s on 16 vCPUs (Intel Xeon)."]}}